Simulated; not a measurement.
{"formula": "LaInTeO6", "space_group": "P312", "property": "surface energy and band edges", "of": {"face": "(0 0 0 1)", "termination": "half a plane of La, with 3 O at 1.47 Å beneath it as cut"}, "method": {"name": "r²SCAN on a slab, with HSE06 for the band edges that are marked so", "program": "dft", "known_error": "In our tests on ten faces, ionisation energies were on average 0.4 eV off in HSE06 and 0.8 in r²SCAN, and up to 1.1 and 1.7 too low (MgO), and seven faces' affinities 0.3 and 0.4 eV off on average, and up to 0.9 and 1.2; the surface energy is untested."}, "notes": ["The band edges are the crystal's own, and leave out the face's states in the gap.", "The cut leaves half of one plane on each side, and a face that ends in a whole plane can have very different values.", "The cut breaks 11.9 La–O (2.46 Å) bonds per nm², for the two new faces together.", "The slab is bare and stoichiometric. A learned potential (PET-OMat) chose its cut and starting positions, from which r²SCAN relaxed it, with its middle held. A reconstruction may have been missed.", "The values leave out spin–orbit coupling.", "The remaining notes are on the crystal's structure and ground state.", "The gap in r²SCAN is typically 20 to 30% too narrow, by our tests."], "caution": "Some of these results are doubtful; see the notes after them.", "values": {"surface_energy_J_per_m2": 1.17, "ionisation_energy_eV": 5.37, "electron_affinity_eV": 1.76, "ionisation_energy_hse06_eV": 6.09, "electron_affinity_hse06_eV": 1.41, "gap_at_face_eV": 3.27, "filled_surface_states_above_valence_top_eV": 0.34, "tensile_surface_stress_averaged_over_directions_N_per_m": -1.5, "outer_atoms_move_out_from_slab_middle_A": {"La": -0.62}}, "structure": {"cell": {"a": 5.402, "c": 5.137}, "sites": [["La", "1a", 0, 0, 0], ["In", "1d", "1/3", "2/3", 0.5], ["Te", "1f", "2/3", "1/3", 0.5], ["O", "6l", 0.38, 0.0317, 0.7144]], "relaxed_in": "r²SCAN", "starting_structure": "a calculated one from the Alexandria database", "slab": {"atoms": 72, "thickness_A": 20.5, "surface_cell": {"a": 5.4, "b": 9.36, "gamma": 90.0}}}, "ground_state": {"method": "r²SCAN", "program": "dft", "energy_above_hull_meV_per_atom": 13, "magnetic_order": "none"}, "notes_on_the_results": {"notes": ["The surface stress isn't converged with thickness: a thinner slab gives -1.2 N/m."]}, "run_times": {"this_property": ["The learned potential PET-OMat, first guess at the structure, which DFT may not use (9 atoms): 6 s on 4 vCPUs (AMD EPYC).", "The learned potential PET-OMat, screening and relaxations of candidate slabs, 4 runs (at most 128 atoms): from 65 s (1 face) to 8.3 min (12 faces) on 16 vCPUs, summing to 13 min.", "r²SCAN relaxation in a fixed cell, 6 runs (cell with vacuum): from 24 s (27 atoms, 12 k-points, 6 steps) to 81 s (72 atoms, 6 k-points, 8 steps) on 16 vCPUs, summing to 5.3 min.", "r²SCAN single point, 11 runs: from 16 s (54 atoms, 6 k-points, cell with vacuum) to 3.1 min (45 atoms, 80 k-points, cell with vacuum) on 16 vCPUs, summing to 9.5 min.", "r²SCAN single point, 6 runs: from 11 s (9 atoms, 84 k-points) to 49 s (27 atoms, 16 k-points, cell with vacuum) on 4 vCPUs (Intel Xeon), summing to 2.5 min.", "r²SCAN single point with band energies, 3 runs (cell with vacuum): from 85 s (45 atoms, 16 k-points, bands at 38 k-points) to 4.9 min (81 atoms, 9 k-points, bands at 14 k-points) on 16 vCPUs (Intel Xeon), summing to 10 min.", "r²SCAN single point with band energies (9 atoms, 4×4×4 k-mesh, bands at 1 k-point): 6 s on 4 vCPUs (Intel Xeon).", "HSE06 single point with band energies (9 atoms, 4×4×4 k-mesh, bands at 2 k-points): 19 s on 16 vCPUs (AMD EPYC).", "HSE06 single point, 3 runs (cell with vacuum): from 37 s (27 atoms, 9 k-points) to 2.4 min (54 atoms, 6 k-points) on 16 vCPUs (Intel Xeon), summing to 4.7 min.", "Together these used 12 vCPU-hours.", "These runs were for 4 cuts of its faces together."]}}